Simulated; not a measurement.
{"series": "On α-AlF₃(01-12) at its fivefold site, TiCl₄ hands one Cl after another to one Al atom", "what_changes": "the number that the atom has already", "about": "These values are gathered from the members' own records, and the series may have further members that aren't given here. A pair of members is compared in the methods that have both. The methods disagree on it if two put it in opposite orders, each by more than any stated margin, and it's otherwise too close to tell if one is within that margin. Signs are counted likewise. A percentage is null where the mean size is within the margin. Agreement between methods doesn't show that they're right.", "quantities": [{"quantity": "the largest rise on the whole way from the reactants to the products, any desorption included, in eV", "methods_and_checks": ["A model of a step in thermal atomic layer etching. Materials and reagents are varied systematically, so this pair needn't be a known or workable etch. A star marks what is bound to the surface. Each gas is the one written molecule, though some would condense or form dimers, as those of Al and Ga do strongly. Plane-wave PAW DFT on slabs in the DFT code, with no zero-point terms. A learned potential proposed the structures, r²SCAN+rVV10 converged them, and any other method is a single point on those. This sort missed our check against the temperatures at which chlorosilanes begin to exchange Cl for F on fluoride powders, which tests only an order. Over 14 cases, the path's highest point over the free reagent in r²SCAN+rVV10 put 16 of 22 like pairs (73%) in the measured order, where the mark was 75% and chance gives 50%. No other reagent or sort of surface was tested. Si(CH₃)₄, which doesn't react, lay above SiCl₄ on 5 of the 5 fluorides that have both values, where the mark was 5 of 6. No single step's measured barrier was found. RPBE has no dispersion term, so can put a state that dispersion binds, as it does a large adsorbed molecule, far too high. The methods' agreement is therefore also counted without it. A search with twice the effort and another seed led DFT to a highest saddle or a product over 0.1 eV lower in 8 of 28 repeated cases (by up to 1.19 eV), and to another sort of outcome in 3. On bare oxides alone, it found a lower one in 4 of 7. "], "members": [{"member": "0", "note": "F* + TiCl₄ → Cl* + TiFCl₃. Ti goes to a terminal F that isn't bonded to that Al atom. The Ti–F bond is already made at the path's start, and its forming may have a barrier. In r²SCAN+rVV10 this path's own products lie 0.6 eV above the saddle. No path was converged up to one of its minima, so a higher saddle may lie there. In r²SCAN+rVV10 another proposed path, which wasn't followed, has a saddle 0.3 eV lower. Once the gas had left, the ligand moved to another atom. Its own record lists a doubt.", "r²SCAN+rVV10": 1.76, "HSE06-D3(BJ)": 1.6, "rev-vdW-DF2": 1.37, "RPBE": 1.22, "ωB97M-V": 1.62}, {"member": "1", "note": "F* + TiCl₄ → Cl* + TiFCl₃. Ti goes to a terminal F that isn't bonded to that Al atom. Once the gas had left, the ligand moved to another atom. The path was followed only to where the leaving halogen is still bonded to the surface, so a saddle may follow, and the rise may be larger. Its starting surface may be metastable. No saddle was found on its path. Its own record lists a doubt. It counts from the gas bound at another site.", "r²SCAN+rVV10": 1.77, "HSE06-D3(BJ)": 1.63, "rev-vdW-DF2": 1.39, "RPBE": 0.17, "ωB97M-V": 1.65}, {"member": "2", "note": "F* + TiCl₄ → Cl* + TiFCl₃. Ti goes to a terminal F that isn't bonded to that Al atom. Once the gas had left, the ligand moved to another atom. The forms with several ligands are from one search alone. Its starting surface may be metastable. No saddle was found on its path, and the barrier is unknown."}], "agreement": {"margin": 0.03, "all methods but RPBE": {"on_each_member's_sign": {"agree": 2, "disagree": 0}, "on_each_pair's_order": {"agree": 0, "disagree": 0, "too_close_to_tell": 1}}, "all methods": {"on_each_member's_sign": {"agree": 2, "disagree": 0}, "on_each_pair's_order": {"agree": 0, "disagree": 0, "too_close_to_tell": 1}}, "HSE06-D3(BJ) against r²SCAN+rVV10": {"on_each_member's_sign": {"agree": 2, "disagree": 0}, "on_each_pair's_order": {"agree": 0, "disagree": 0, "too_close_to_tell": 1}, "mean_difference": -0.15, "mean_absolute_difference_as_percent_of_the_mean_size": 8.5, "mean_absolute_difference_in_changes_between_members_as_percent_of_their_mean_size": null}, "rev-vdW-DF2 against r²SCAN+rVV10": {"on_each_member's_sign": {"agree": 2, "disagree": 0}, "on_each_pair's_order": {"agree": 0, "disagree": 0, "too_close_to_tell": 1}, "mean_difference": -0.385, "mean_absolute_difference_as_percent_of_the_mean_size": 21.8, "mean_absolute_difference_in_changes_between_members_as_percent_of_their_mean_size": null}, "ωB97M-V against r²SCAN+rVV10": {"on_each_member's_sign": {"agree": 2, "disagree": 0}, "on_each_pair's_order": {"agree": 0, "disagree": 0, "too_close_to_tell": 1}, "mean_difference": -0.13, "mean_absolute_difference_as_percent_of_the_mean_size": 7.4, "mean_absolute_difference_in_changes_between_members_as_percent_of_their_mean_size": null}, "RPBE against r²SCAN+rVV10": {"on_each_member's_sign": {"agree": 2, "disagree": 0}, "on_each_pair's_order": {"agree": 0, "disagree": 0, "too_close_to_tell": 1}, "mean_difference": -1.07, "mean_absolute_difference_as_percent_of_the_mean_size": 60.6, "mean_absolute_difference_in_changes_between_members_as_percent_of_their_mean_size": null}}}, {"quantity": "the adsorption energy, in eV", "methods_and_checks": ["A model of a step in thermal atomic layer etching. Materials and reagents are varied systematically, so this pair needn't be a known or workable etch. A star marks what is bound to the surface. Each gas is the one written molecule, though some would condense or form dimers, as those of Al and Ga do strongly. Plane-wave PAW DFT on slabs in the DFT code, with no zero-point terms. A learned potential proposed the structures, r²SCAN+rVV10 converged them, and any other method is a single point on those. This sort missed our check against the temperatures at which chlorosilanes begin to exchange Cl for F on fluoride powders, which tests only an order. Over 14 cases, the path's highest point over the free reagent in r²SCAN+rVV10 put 16 of 22 like pairs (73%) in the measured order, where the mark was 75% and chance gives 50%. No other reagent or sort of surface was tested. Si(CH₃)₄, which doesn't react, lay above SiCl₄ on 5 of the 5 fluorides that have both values, where the mark was 5 of 6. No single step's measured barrier was found. RPBE has no dispersion term, so can put a state that dispersion binds, as it does a large adsorbed molecule, far too high. The methods' agreement is therefore also counted without it. A search with twice the effort and another seed led DFT to a highest saddle or a product over 0.1 eV lower in 8 of 28 repeated cases (by up to 1.19 eV), and to another sort of outcome in 3. On bare oxides alone, it found a lower one in 4 of 7. "], "members": [{"member": "0", "note": "F* + TiCl₄ → Cl* + TiFCl₃. The gas is bound as an adduct, by its Ti to the surface's F. Once the gas had left, the ligand moved to another atom. Its own record lists a doubt.", "r²SCAN+rVV10": -1.62, "HSE06-D3(BJ)": -1.49, "rev-vdW-DF2": -1.23, "RPBE": 0.07, "ωB97M-V": -1.55}, {"member": "1", "note": "F* + TiCl₄ → Cl* + TiFCl₃. The gas is bound as an adduct, by its Ti to the surface's F. Once the gas had left, the ligand moved to another atom. Its starting surface may be metastable. Its own record lists a doubt.", "r²SCAN+rVV10": -1.64, "HSE06-D3(BJ)": -1.53, "rev-vdW-DF2": -1.25, "RPBE": 0.07, "ωB97M-V": -1.59}], "agreement": {"margin": 0.03, "all methods but RPBE": {"on_each_member's_sign": {"agree": 2, "disagree": 0}, "on_each_pair's_order": {"agree": 0, "disagree": 0, "too_close_to_tell": 1}}, "all methods": {"on_each_member's_sign": {"agree": 0, "disagree": 2}, "on_each_pair's_order": {"agree": 0, "disagree": 0, "too_close_to_tell": 1}}, "HSE06-D3(BJ) against r²SCAN+rVV10": {"on_each_member's_sign": {"agree": 2, "disagree": 0}, "on_each_pair's_order": {"agree": 0, "disagree": 0, "too_close_to_tell": 1}, "mean_difference": 0.12, "mean_absolute_difference_as_percent_of_the_mean_size": 7.4, "mean_absolute_difference_in_changes_between_members_as_percent_of_their_mean_size": null}, "rev-vdW-DF2 against r²SCAN+rVV10": {"on_each_member's_sign": {"agree": 2, "disagree": 0}, "on_each_pair's_order": {"agree": 0, "disagree": 0, "too_close_to_tell": 1}, "mean_difference": 0.39, "mean_absolute_difference_as_percent_of_the_mean_size": 23.9, "mean_absolute_difference_in_changes_between_members_as_percent_of_their_mean_size": null}, "ωB97M-V against r²SCAN+rVV10": {"on_each_member's_sign": {"agree": 2, "disagree": 0}, "on_each_pair's_order": {"agree": 0, "disagree": 0, "too_close_to_tell": 1}, "mean_difference": 0.06, "mean_absolute_difference_as_percent_of_the_mean_size": 3.7, "mean_absolute_difference_in_changes_between_members_as_percent_of_their_mean_size": null}, "RPBE against r²SCAN+rVV10": {"on_each_member's_sign": {"agree": 0, "disagree": 2}, "on_each_pair's_order": {"agree": 0, "disagree": 0, "too_close_to_tell": 1}, "mean_difference": 1.7, "mean_absolute_difference_as_percent_of_the_mean_size": 104.3, "mean_absolute_difference_in_changes_between_members_as_percent_of_their_mean_size": null}}}, {"quantity": "the reaction energy, in eV", "methods_and_checks": ["A model of a step in thermal atomic layer etching. Materials and reagents are varied systematically, so this pair needn't be a known or workable etch. A star marks what is bound to the surface. Each gas is the one written molecule, though some would condense or form dimers, as those of Al and Ga do strongly. Plane-wave PAW DFT on slabs in the DFT code, with no zero-point terms. A learned potential proposed the structures, r²SCAN+rVV10 converged them, and any other method is a single point on those. This sort missed our check against the temperatures at which chlorosilanes begin to exchange Cl for F on fluoride powders, which tests only an order. Over 14 cases, the path's highest point over the free reagent in r²SCAN+rVV10 put 16 of 22 like pairs (73%) in the measured order, where the mark was 75% and chance gives 50%. No other reagent or sort of surface was tested. Si(CH₃)₄, which doesn't react, lay above SiCl₄ on 5 of the 5 fluorides that have both values, where the mark was 5 of 6. No single step's measured barrier was found. RPBE has no dispersion term, so can put a state that dispersion binds, as it does a large adsorbed molecule, far too high. The methods' agreement is therefore also counted without it. A search with twice the effort and another seed led DFT to a highest saddle or a product over 0.1 eV lower in 8 of 28 repeated cases (by up to 1.19 eV), and to another sort of outcome in 3. On bare oxides alone, it found a lower one in 4 of 7. "], "members": [{"member": "0", "note": "F* + TiCl₄ → Cl* + TiFCl₃. Once the gas had left, the ligand moved to another atom. A first search with the ligand held on the reacting atom put it 0.6 eV higher in r²SCAN+rVV10. Its own record lists a doubt.", "r²SCAN+rVV10": 0.14, "HSE06-D3(BJ)": 0.11, "rev-vdW-DF2": 0.14, "RPBE": 0.17, "ωB97M-V": 0.07}, {"member": "1", "note": "F* + TiCl₄ → Cl* + TiFCl₃. Once the gas had left, the ligand moved to another atom. A first search with the ligand held on the reacting atom put it 0.2 eV higher in r²SCAN+rVV10. Its starting surface may be metastable. Its own record lists a doubt.", "r²SCAN+rVV10": 0.13, "HSE06-D3(BJ)": 0.1, "rev-vdW-DF2": 0.13, "RPBE": 0.17, "ωB97M-V": 0.06}, {"member": "2", "note": "F* + TiCl₄ → Cl* + TiFCl₃. Once the gas had left, the ligand moved to another atom. The forms with several ligands are from one search alone. Its starting surface may be metastable. Other bonds changed too, so its value isn't this step's."}], "agreement": {"margin": 0.03, "all methods but RPBE": {"on_each_member's_sign": {"agree": 2, "disagree": 0}, "on_each_pair's_order": {"agree": 0, "disagree": 0, "too_close_to_tell": 1}}, "all methods": {"on_each_member's_sign": {"agree": 2, "disagree": 0}, "on_each_pair's_order": {"agree": 0, "disagree": 0, "too_close_to_tell": 1}}, "HSE06-D3(BJ) against r²SCAN+rVV10": {"on_each_member's_sign": {"agree": 2, "disagree": 0}, "on_each_pair's_order": {"agree": 0, "disagree": 0, "too_close_to_tell": 1}, "mean_difference": -0.03, "mean_absolute_difference_as_percent_of_the_mean_size": 22.2, "mean_absolute_difference_in_changes_between_members_as_percent_of_their_mean_size": null}, "rev-vdW-DF2 against r²SCAN+rVV10": {"on_each_member's_sign": {"agree": 2, "disagree": 0}, "on_each_pair's_order": {"agree": 0, "disagree": 0, "too_close_to_tell": 1}, "mean_difference": 0.0, "mean_absolute_difference_as_percent_of_the_mean_size": 0.0, "mean_absolute_difference_in_changes_between_members_as_percent_of_their_mean_size": null}, "ωB97M-V against r²SCAN+rVV10": {"on_each_member's_sign": {"agree": 2, "disagree": 0}, "on_each_pair's_order": {"agree": 0, "disagree": 0, "too_close_to_tell": 1}, "mean_difference": -0.07, "mean_absolute_difference_as_percent_of_the_mean_size": 51.9, "mean_absolute_difference_in_changes_between_members_as_percent_of_their_mean_size": null}, "RPBE against r²SCAN+rVV10": {"on_each_member's_sign": {"agree": 2, "disagree": 0}, "on_each_pair's_order": {"agree": 0, "disagree": 0, "too_close_to_tell": 1}, "mean_difference": 0.035, "mean_absolute_difference_as_percent_of_the_mean_size": 25.9, "mean_absolute_difference_in_changes_between_members_as_percent_of_their_mean_size": null}}}]}